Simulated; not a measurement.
{"formula": "Y7Co3", "space_group": "P2_1", "property": "Bader charges", "method": {"name": "r²SCAN, with Bader's analysis of the density", "program": "our DFT code", "known_error": "In our tests on over 100 crystals, our DFT code's and VASP's mean charges of an element differed by 0.01 e in the median, and by about 0.3 e at most, in perchlorates, where our DFT code's match a calculation with all the electrons."}, "notes": ["Sites are numbered by element in the order of the structure's list, and are given only where an element's atoms differ by 0.05 e or more.", "A Bader charge is not an oxidation state: in a salt it's usually smaller, and in an alloy it also counts how the atoms share the space.", "Our own script averages the atoms' charges, and gives any maximum of the density on a bond between two like atoms of a non-metal or metalloid to those atoms.", "Electrons between the atoms, as in an electride, count as an atom's unless the density has a maximum there.", "The remaining notes are on the crystal's structure and ground state.", "r²SCAN puts the magnetic metals Cr, Fe and Co too low in energy beside many of their compounds, so one that has been made can seem unstable, most of all where that element is among its competing phases."], "caution": "The crystal's structure or ground state is in some doubt; see the notes after the results.", "structure": {"cell": {"a": 9.544, "b": 6.297, "c": 9.649, "beta": 119.28}, "sites": [["Y", "2a", 0.0339, 0, 0.0724], ["Y", "2a", 0.0424, 0.931, 0.452], ["Y", "2a", 0.1719, 0.4838, 0.3397], ["Y", "2a", 0.2503, 0.7891, 0.865], ["Y", "2a", 0.3744, 0.2767, 0.753], ["Y", "2a", 0.3776, 0.2993, 0.1233], ["Y", "2a", 0.4111, 0.9614, 0.4433], ["Co", "2a", 0.1148, 0.1946, 0.8288], ["Co", "2a", 0.2835, 0.7054, 0.1639], ["Co", "2a", 0.331, 0.6843, 0.619]], "relaxed_in": "r²SCAN", "starting_structure": "a guess, made by putting other elements into another crystal's structure, and relaxing or resizing it with learned potentials"}, "values": {"mean_charges_e": {"Y": 1.04, "Co": -2.43}, "charges_of_unlike_sites_e": {"Y1": 1.12, "Y2": 0.82, "Y3": 1.05, "Y4": 1.11, "Y5": 1.16, "Y6": 1.05, "Y7": 0.99, "Co1": -2.41, "Co2": -2.29, "Co3": -2.6}, "mean_basin_volumes_Å3": {"Y": 22.1, "Co": 32.8}}, "ground_state": {"method": "r²SCAN", "program": "our DFT code", "energy_above_hull_meV_per_atom": 72, "magnetic_order": "antiferromagnetic", "kind_of_order_is_decided_in_this_method": false}, "notes_on_the_results": {"notes": ["The remaining notes are on the crystal's structure and ground state.", "The crystal's relaxation began in space group P6_3mc with 20 atoms in the primitive cell, and didn't keep that symmetry.", "The magnetic order is undecided, since the lowest states are too close to rank with confidence. Only some starts reach its moments, and DFT often gives such a metal moments that the real one lacks, so this one's may not be real."]}, "run_times": {"this_property": ["Our DFT code, r²SCAN single point with Bader charges (40 atoms, 100 k-points, spin-polarised): 32 min on 16 vCPUs (AMD EPYC)."]}}